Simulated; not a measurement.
{"fragment": "CCHCHCHCO", "formula": "C5H3O", "face": "Rh(211)", "about": "Part of a network of reactions for the thermal atomic layer deposition of Rh on itself. The slab was cut from the crystal at rev-vdW-DF2's lattice (a = 3.811 Å), and is 8.4 Å thick, with its lowest 50% of atoms held. It has (111) terraces three atoms wide, between (100) steps. In rev-vdW-DF2's tests of this slab with Cl, CO and an adatom, a finer k-mesh than the energies' moved an energy of adsorption by up to 0.02 eV (1.3%), a wider cell (where the site was the same) by 0.006 eV (0.4%), and more held layers by 0.03 eV (1.7%), where the percentages are of those energies' mean size. The clean slab has no moment in rev-vdW-DF2, but r²SCAN+rVV10 has a magnetic state that is 2 meV an atom lower, which isn't used.", "method": "Plane-wave PAW DFT. rev-vdW-DF2 made the structures and vibrations, from starts that learned potentials proposed, and r²SCAN+rVV10, optB88-vdW and RPBE are single points on those structures. optB88-vdW is close kin to rev-vdW-DF2, so their agreement shows little, and RPBE has no dispersion, so it binds large fragments too weakly. A star marks what is adsorbed. Each fragment is alone in its cell on a clean face, where a film that grows is crowded and rough. Energies are electronic, with no zero-point energy unless they say so. The slab is Rh72, with its lowest 36 atoms held, in a cell of 1.07 nm² by 25 Å, with a dipole correction. Its k-mesh is 2×2 shifted for structures and 3×3 for energies, which are extrapolated from a Gaussian smearing of 0.2 eV. Each energy had a search for lower electronic states. rev-vdW-DF2's also tested for a magnet, and the other methods have spin only where it found one. Free molecules and solids were relaxed in rev-vdW-DF2 too, in cells and meshes of their own, and each method has one cutoff for them and the slab. Atoms count as bonded within 1.22 times the sum of their covalent radii plus 0.1 Å, and hollows of different stacking aren't told apart. Wavenumbers are with the slab held still, so by the reduced mass the stretch of a bond to one of its atoms is too low, by up to about half where that atom is much the lighter.", "search": "The learned potential PET-MAD relaxed 112 starts, which were made by docking it at random sites. It then tried 96 changes to the lowest. Another learned potential relaxed 144 more starts. DFT relaxed 6 of the proposed structures.", "known_errors": ["Against 9 binding energies of H, O and small molecules on Ru, Rh and Ir, derived from measurements, the mean absolute error was 0.33 eV (29% of the mean size) in rev-vdW-DF2, 0.49 (43%) in r²SCAN+rVV10, 0.33 (29%) in optB88-vdW and 0.29 (25%) in RPBE. In rev-vdW-DF2, all of them were too strong. RPBE's error is mostly that of NH₃ and two alkanes, which it binds too weakly or not at all. In rev-vdW-DF2, 7 differences between them of over 0.2 eV (0.61 on average) were 25% off, and 100% had the right sign. So rev-vdW-DF2 missed our pass mark (0.2 eV and 25%, with differences under 50% off and 85% right in sign). Trends between faces are barely tested. No measured case had a halogen, a precursor or a large ligand, or was on Mo or a compound.", "A random 75 early fragments were searched again, about three times as hard and from another seed. In rev-vdW-DF2 that found a state over 0.1 eV lower (3% of a mean formation energy) in 6 of them, by at most 0.8 eV. The larger ones among them had had about 50 to 65 starts on PET-MAD, where later ones have 112."], "first_starts_that_became_something_else_on_PET-MAD": {"cyclo[C(O)CCHCHCH]*": 6, "CCCHCHCO* + H*": 1}, "formation_energy_eV": {"reaction": "5 CH4(g) + H2O(g) → CCHCHCHCO* + 9.5 H2(g)", "rev-vdW-DF2": 4.38, "r²SCAN+rVV10": 4.85, "optB88-vdW": 4.46, "RPBE": 6.66, "range": "2.28 eV, 45% of their mean size (0.47 eV without RPBE)", "signs": "agree"}, "in_rev-vdW-DF2": {"bonded": "C to 3 Rh; C to 1 Rh (×3); C to 2 Rh; O to 1 Rh", "bonds_to_the_slab_Å": {"C1–Rh(s)": [1.97, 2.0, 2.01], "C2–Rh(s)": [2.29], "C4–Rh(s)": [2.22], "C6–Rh(s)": [2.16], "C8–Rh(s)": [2.12, 2.19], "O9–Rh(s)": [2.06]}, "own_bonds_Å": {"C1–C2": 1.44, "C2–H3": 1.1, "C2–C4": 1.43, "C4–H5": 1.09, "C4–C6": 1.45, "C6–H7": 1.1, "C6–C8": 1.49, "C8–O9": 1.29}, "bader_charge_e": -0.8, "bader_charges_e": {"C1": -0.32, "C2": -0.06, "H3": 0.07, "C4": -0.07, "H5": 0.06, "C6": -0.08, "H7": 0.06, "C8": 0.55, "O9": -1.0}, "work_function_eV": {"clean": 5.15, "with_it": 4.76}, "d_band_centre_of_the_bonded_atoms_when_clean_eV": -1.79, "largest_move_of_a_slab_atom_Å": 0.34, "wavenumbers_cm-1": "167 179 259 299 325 328 371 410 449 506 551 584 744 760 807 877 920 999 1109 1152 1235 1299 1337 1376 2973 3020 3054", "poses_and_their_eV_above_it_on_the_structures_mesh": [["C to 3 Rh; C to 1 Rh (×3); C to 2 Rh; O to 1 Rh", 0.0], ["C to 3 Rh; C to 1 Rh (×4); O to 1 Rh", 0.03], ["C to 4 Rh; C to 1 Rh (×3); C to 3 Rh; O to 2 Rh", 0.17], ["C to 4 Rh; C to 1 Rh (×4); O to 1 Rh", 0.3], ["C to 4 Rh; C to 1 Rh (×3); C to 2 Rh; O to 1 Rh", 0.45], ["C to 3 Rh; C to 1 Rh (×2); O to 1 Rh", 0.62]], "structure_Å": "C1 0.00 0.00 0.27; C2 -0.78 -0.76 1.23; H3 -1.57 -0.22 1.75; C4 -0.38 -2.04 1.73; H5 -0.90 -2.40 2.63; C6 0.88 -2.68 1.42; H7 1.30 -3.30 2.23; C8 1.95 -1.99 0.65; O9 3.16 -2.16 1.09; Rh(s) -0.52 -0.81 -1.48; Rh(s) -0.17 1.76 -0.60; Rh(s) 1.89 -0.08 -0.41; Rh(s) -1.84 -2.45 0.10; Rh(s) 0.22 -4.21 0.05; Rh(s) 1.66 -2.55 -1.37; Rh(s) 4.11 -1.66 -0.67"}, "run_times": ["a search for a fragment's poses with the learned potential PET-MAD (81 atoms): 926 s on 16 vCPUs (Intel Xeon).", "relaxations with a learned potential, and not DFT (81 atoms): 31 s on one shared H100.", "rev-vdW-DF2 relaxation of a slab, 7 runs (72 to 81 atoms): 34 to 333 s each on 16 vCPUs (AMD EPYC, Intel Xeon).", "rev-vdW-DF2 single point on a slab, with a search for lower electronic states, 4 runs (72 to 81 atoms): 25 to 1,116 s each on 16 vCPUs (AMD EPYC, Intel Xeon).", "r²SCAN+rVV10 single point on a slab, with a search for lower electronic states, 2 runs (72 to 81 atoms): 122 to 300 s each on 16 vCPUs (AMD EPYC).", "optB88-vdW single point on a slab, with a search for lower electronic states, 2 runs (72 to 81 atoms): 38 to 64 s each on 16 vCPUs (AMD EPYC).", "RPBE single point on a slab, with a search for lower electronic states, 2 runs (72 to 81 atoms): 29 to 101 s each on 16 vCPUs (AMD EPYC, Intel Xeon).", "rev-vdW-DF2 force constants of an adsorbate by finite differences in the DFT code, 2 runs (81 atoms): 420 to 1,324 s each on 16 vCPUs (AMD EPYC, Intel Xeon)."]}